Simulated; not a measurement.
{"property": "hyperfine couplings of a paramagnetic defect, as ESR and ENDOR would see them", "host": "hexagonal La₂O₃", "formula": "La2O3", "defect": "Al on a site of La next to Y on a site of La", "symbol": "Al_La–Y_La", "charge": -1, "spin_S": "1/2", "method": "Every coupling is calculated by DFT, and not measured, in the plane-wave PAW program VASP 6.6.1 (a patched build), with the tensors as in Szász, Hornos, Marsman and Gali (Phys. Rev. B 88, 075202). Each is under its method's name: the screened hybrid HSE06; DD-PBE0, an unscreened hybrid with a share of 1/ε∞ = 0.225 of exact exchange (with ε∞ from r²SCAN in our DFT code); the meta-GGA r²SCAN; or the GGA PBEsol. With less exact exchange a trapped carrier tends to spread further. The cell has 120 sites, on r²SCAN's lattice from our DFT code, with the Γ point alone, a cutoff of 400 eV and the PAW files Al_GW, La_GW, O and Y_sv. The starting structure and the spin came from an earlier search over sites, shapes and spins, in r²SCAN and HSE06 in our DFT code. HSE06 relaxed it at that spin, aiming at forces under 0.05 eV/Å. Each method was then made self-consistent at that one structure and spin, from HSE06's orbitals. The contact term includes VASP's perturbative term for the core's polarisation at O, which VASP finds with a GGA's potential in every method. It leaves out the frozen core's polarisation at Al, La and Y. No quadrupole coupling is given for La, as the field gradient there depends too much on the PAW file or on spin–orbit coupling. The calculation is scalar-relativistic, with no spin–orbit coupling, and so has no g shift and no orbital term. It has no vibrations either. Nuclear spins, moments and abundances are from EasySpin's table, after Stone (IAEA INDC(NDS)-0658 and 0650).", "lab_check": "For nuclei other than transition-metal guests' own, the method passed its check against 73 measured couplings of 45 centres: HSE06's median error in a coupling's size was 7%, with 65 within 30%. DD-PBE0's was 7%, r²SCAN's 10% and PBEsol's 19%. HSE06's median error in 16 measured quadrupole couplings' sizes was 8%, and 58 of 71 centres had the point group of their source's model. Signs weren't checked, and many of the measured values were read from abstracts or from others' tables. Another 8 measured centres have no finished calculation.", "known_error": "In tests in HSE06 on a few centres, the largest coupling of the atom with the most spin changed by up to 7% in a cell twice as large (5 centres, in SiC, AlN, Si₃N₄ and HfO₂), by up to 3% with a higher cutoff and finer grids (9 centres), and by under 1% when relaxed further (10). In the first two of those tests, weaker couplings changed by up to 11% and 6%. All of those were at the Γ point. For five more centres in smaller cells of InGaZnO₄, In₂O₃ and ZnO, three of them at a mean-value point, the higher cutoff and finer grids changed none by over 4%. In narrower gaps the spin reaches further, and the errors are larger: for Se⁺ in Si, in PBEsol, 512 sites on a mesh changed the nearest Si's coupling by about 20%, and a weaker one by over a factor of two. Each PAW file was tested on a few small radicals or free ions, against all-electron X2C in PySCF in the same functional, with the coupling's operator by our own code. Each isotope below has VASP's error in a for the worst test with s-like spin, and for the worst with pure p or d spin, whose a comes from polarisation alone, where there was such a test. Those errors are percentages of the all-electron HSE06 value, and a positive one lies on the side away from zero. With p or d spin, much of r²SCAN's and PBEsol's difference from HSE06 in a is this error in the core's treatment, so b and the atoms' spins compare the functionals more fairly. The field gradients weren't tested in that way. Quadrupole couplings of B, Zn, Ga, Ge and In may be somewhat off. Searching 61 defects again, with three times the random moves, found a lower state at 7 of their 183 stable charges (4%).", "definitions": "Couplings are for H = S·A·I, with the state's whole spin S, and include the sign of the isotope's magnetic moment. The isotropic part a is the contact term. The axial part b is half of the dipolar principal value of largest size, so an axial tensor has a + 2b along its axis and a − b across it. At g = 2, 28.0 MHz splits a line by 1 mT. Vzz is the electric field gradient's principal value of largest size, and η is |Vxx − Vyy|/|Vzz|. In the methods other than HSE06, b and Vzz are from the principal values whose axes lie nearest to HSE06's. An atom's spin is the net spin, in electrons, of all the space that is nearer to it than to any other atom, so a vacancy's is shared among its neighbours. The parts by angular momentum are those within its PAW sphere, which misses much of a diffuse orbital and can take in some of a neighbour's. Places are in Å from the defect's middle. They and the axes are in the Cartesian frame of the primitive cell below. A small v is a vacancy.", "notes": ["The quadrupole coupling of Al may be somewhat too small, through its PAW file."], "structure_in_HSE06": {"in_words": "One Al lies 0.94 Å from a 7-fold site of La, with 4 O at 1.78 to 1.82 Å, 1 Y at 3.19 Å and 2 La at 3.24 Å. One Y lies on a 7-fold site of La, with 7 O at 2.20 to 2.99 Å and 1 Al at 3.19 Å. Those two atoms are 3.19 Å apart.", "atoms_as_element_x_y_z_spin": ["Al 0.00 1.20 1.05 0.00", "Y 0.00 -1.20 -1.05 0.11", "O 0.00 -0.56 1.34 0.05", "O 1.53 2.11 1.26 0.00", "O -1.52 2.11 1.26 0.00", "O 0.00 1.06 -0.77 0.00", "O 1.96 -2.02 -0.48 0.07", "O -1.96 -2.03 -0.48 0.07", "O 0.00 -3.05 -2.50 0.02", "O -2.08 0.11 -2.75 0.00", "O 2.08 0.11 -2.75 0.00", "La -1.98 2.34 -1.25 0.00", "La 1.98 2.34 -1.25 0.00", "O 2.27 -0.07 3.58 0.00", "O -2.27 -0.07 3.58 0.00", "La 1.89 -2.07 1.94 0.11", "La -1.89 -2.07 1.94 0.11", "O 0.00 3.87 3.56 0.00", "La -1.94 -4.34 -1.05 0.05", "La 1.94 -4.34 -1.05 0.05", "La -1.96 -2.13 -4.13 0.00", "La 1.96 -2.13 -4.13 0.00", "O 0.00 -1.00 -4.82 0.00"]}, "spin_on_all_atoms_by_element": {"HSE06": {"Al": 0.0, "La": 0.43, "O": 0.46, "Y": 0.11}, "DD-PBE0": {"Al": 0.0, "La": 0.43, "O": 0.46, "Y": 0.11}, "r²SCAN": {"Al": 0.0, "La": 0.45, "O": 0.44, "Y": 0.1}, "PBEsol": {"Al": 0.0, "La": 0.47, "O": 0.42, "Y": 0.1}}, "isotopes": {"²⁷Al": {"I": "5/2", "γ/2π_MHz/T": 11.103, "Q_barn": 0.1466, "natural_abundance_percent": 100.0, "tests_on_radicals": {"with s-like spin": {"all_electron_a_in_HSE06_MHz": 640, "VASP's_error_percent": {"HSE06": -1, "r²SCAN": -5, "PBEsol": 0}}, "with pure p spin": {"all_electron_a_in_HSE06_MHz": -118, "VASP's_error_percent": {"HSE06": 4, "r²SCAN": 11, "PBEsol": -4}}, "VASP's_error_in_b_in_HSE06_percent": 0}}, "⁸⁹Y": {"I": "1/2", "γ/2π_MHz/T": -2.095, "natural_abundance_percent": 100.0, "tests_on_radicals": {"with pure d spin": "none", "with s-like spin": {"all_electron_a_in_HSE06_MHz": -782, "VASP's_error_percent": {"HSE06": 3, "r²SCAN": 4, "PBEsol": 3}}, "VASP's_error_in_b_in_HSE06_percent": 8}}, "¹³⁹La": {"I": "7/2", "γ/2π_MHz/T": 6.061, "Q_barn": 0.2, "natural_abundance_percent": 99.91, "tests_on_radicals": {"with pure d spin": "none", "with s-like spin": {"all_electron_a_in_HSE06_MHz": 2920, "VASP's_error_percent": {"HSE06": -8, "r²SCAN": -11, "PBEsol": -17}}, "VASP's_error_in_b_in_HSE06_percent": -2}}, "¹⁷O": {"I": "5/2", "γ/2π_MHz/T": -5.774, "Q_barn": -0.0256, "natural_abundance_percent": 0.038, "tests_on_radicals": {"with s-like spin": {"all_electron_a_in_HSE06_MHz": -275, "VASP's_error_percent": {"HSE06": 3, "r²SCAN": 15, "PBEsol": 6}}, "with pure p spin": {"all_electron_a_in_HSE06_MHz": -58.8, "VASP's_error_percent": {"HSE06": 5, "r²SCAN": 69, "PBEsol": 19}}, "VASP's_error_in_b_in_HSE06_percent": 2}}}, "about_the_shells": "No symmetry was imposed on the runs. The approximate point group has those of the crystal's operations that keep the nearby atoms within 0.07 Å (0.2 Å in a flexible network, if its bonds match), and the main spins and their couplings within 15%, in HSE06 or on a mesh if one was run. Spins and tensors are averaged over it, since the supercell and its k-point often have less symmetry than the defect. Where they split like nuclei by more than that, the group found is too low. A shell is the nuclei of one element that lie about as far from the defect's middle and whose principal values match within about 5% of the largest, by symmetry or by chance. Its values are their mean, and its place, neighbours and axis are those of one of them. Only the defect's own atoms, those with the most spin and the most strongly coupled are given, and none that lies nearly as close to the defect's image in the next cell. The values are for one frozen structure, whose spin can be gathered on fewer atoms than ESR finds. A real centre that hops or tunnels between like distortions shows their average, and one on another of the host's sites may differ.", "approximate_point_group": "Cs", "shells": [{"nucleus": "²⁷Al", "count": 1, "role": "the defect's own", "place_Å": "0.00 1.20 1.05", "from_the_nearest_atom_with_the_most_spin_Å": 3.19, "neighbours": "4 O at 1.78 to 1.82 Å, 1 Y at 3.19 Å and 2 La at 3.24 Å", "spin_on_each_atom": {"HSE06": 0.004, "DD-PBE0": 0.004, "r²SCAN": 0.004, "PBEsol": 0.004}, "spin_in_its_sphere_in_HSE06": {"s": 0.002, "p": 0.001, "d": 0.001}, "isotropic_a_MHz": {"HSE06": 16.9, "DD-PBE0": 17.0, "r²SCAN": 15.7, "PBEsol": 17.1}, "axial_b_MHz": {"HSE06": 0.44, "DD-PBE0": 0.44, "r²SCAN": 0.44, "PBEsol": 0.33}, "principal_values_in_HSE06_MHz": [17.7, 16.5, 16.3], "axis_of_b_in_HSE06": "0.00 0.93 -0.37", "quadrupole_coupling_eQVzz/h_MHz": {"HSE06": 8.87, "DD-PBE0": 8.85, "r²SCAN": 8.47, "PBEsol": 8.53}, "η_in_HSE06": 0.1}, {"nucleus": "⁸⁹Y", "count": 1, "role": "the defect's own and the one with the most spin in HSE06", "place_Å": "0.00 -1.20 -1.05", "neighbours": "7 O at 2.20 to 2.99 Å and 1 Al at 3.19 Å", "spin_on_each_atom": {"HSE06": 0.109, "DD-PBE0": 0.108, "r²SCAN": 0.103, "PBEsol": 0.103}, "spin_in_its_sphere_in_HSE06": {"s": 0.003, "p": 0.01, "d": 0.07, "f": 0.003}, "isotropic_a_MHz": {"HSE06": -8.24, "DD-PBE0": -8.4, "r²SCAN": -4.83, "PBEsol": -9.19}, "axial_b_MHz": {"HSE06": -1.13, "DD-PBE0": -1.17, "r²SCAN": -1.04, "PBEsol": -1.16}, "principal_values_in_HSE06_MHz": [-10.5, -7.51, -6.71], "axis_of_b_in_HSE06": "0.00 0.87 -0.49"}, {"nucleus": "¹³⁹La", "count": 2, "place_Å": "1.89 -2.07 1.94", "from_the_nearest_atom_with_the_most_spin_Å": 3.64, "neighbours": "7 O at 2.41 to 2.94 Å", "spin_on_each_atom": {"HSE06": 0.106, "DD-PBE0": 0.105, "r²SCAN": 0.106, "PBEsol": 0.101}, "spin_in_its_sphere_in_HSE06": {"s": 0.001, "p": 0.005, "d": 0.041, "f": 0.01}, "isotropic_a_MHz": {"HSE06": 15.6, "DD-PBE0": 15.1, "r²SCAN": 21.1, "PBEsol": 20.7}, "axial_b_MHz": {"HSE06": 8.08, "DD-PBE0": 8.34, "r²SCAN": 7.84, "PBEsol": 8.06}, "principal_values_in_HSE06_MHz": [31.7, 7.65, 7.32], "axis_of_b_in_HSE06": "0.80 0.40 0.44"}, {"nucleus": "¹³⁹La", "count": 2, "place_Å": "-3.98 -1.02 -1.13", "from_the_nearest_atom_with_the_most_spin_Å": 3.98, "neighbours": "7 O at 2.34 to 2.74 Å", "spin_on_each_atom": {"HSE06": 0.005, "DD-PBE0": 0.005, "r²SCAN": 0.007, "PBEsol": 0.008}, "spin_in_its_sphere_in_HSE06": {"d": 0.003, "f": 0.002}, "isotropic_a_MHz": {"HSE06": 21.4, "DD-PBE0": 21.6, "r²SCAN": 20.2, "PBEsol": 22.2}, "axial_b_MHz": {"HSE06": -0.39, "DD-PBE0": -0.39, "r²SCAN": -0.42, "PBEsol": -0.39}, "principal_values_in_HSE06_MHz": [21.9, 21.5, 20.6], "axis_of_b_in_HSE06": "-0.37 0.26 0.89"}, {"nucleus": "¹³⁹La", "count": 2, "place_Å": "-3.95 -5.60 1.98", "from_the_nearest_atom_with_the_most_spin_Å": 6.64, "neighbours": "7 O at 2.34 to 2.74 Å", "spin_on_each_atom": {"HSE06": 0.004, "DD-PBE0": 0.004, "r²SCAN": 0.005, "PBEsol": 0.006}, "spin_in_its_sphere_in_HSE06": {"d": 0.002, "f": 0.001}, "isotropic_a_MHz": {"HSE06": 14.6, "DD-PBE0": 14.8, "r²SCAN": 13.8, "PBEsol": 15.4}, "axial_b_MHz": {"HSE06": -0.24, "DD-PBE0": -0.24, "r²SCAN": -0.26, "PBEsol": -0.25}, "principal_values_in_HSE06_MHz": [15.1, 14.7, 14.2]}, {"nucleus": "¹³⁹La", "count": 1, "place_Å": "0.00 -5.49 1.92", "from_the_nearest_atom_with_the_most_spin_Å": 5.21, "neighbours": "7 O at 2.37 to 2.82 Å", "spin_on_each_atom": {"HSE06": 0.061, "DD-PBE0": 0.061, "r²SCAN": 0.063, "PBEsol": 0.065}, "spin_in_its_sphere_in_HSE06": {"p": 0.002, "d": 0.025, "f": 0.007}, "isotropic_a_MHz": {"HSE06": -9.33, "DD-PBE0": -9.34, "r²SCAN": -7.86, "PBEsol": -1.73}, "axial_b_MHz": {"HSE06": 3.71, "DD-PBE0": 3.88, "r²SCAN": 3.81, "PBEsol": 4.17}, "principal_values_in_HSE06_MHz": [-13.9, -12.2, -1.91], "axis_of_b_in_HSE06": "0.00 0.90 -0.43"}, {"nucleus": "¹³⁹La", "count": 1, "place_Å": "0.00 5.76 -1.13", "from_the_nearest_atom_with_the_most_spin_Å": 6.96, "neighbours": "7 O at 2.36 to 2.72 Å", "spin_on_each_atom": {"HSE06": 0.004, "DD-PBE0": 0.004, "r²SCAN": 0.005, "PBEsol": 0.006}, "spin_in_its_sphere_in_HSE06": {"d": 0.002, "f": 0.001}, "isotropic_a_MHz": {"HSE06": 12.3, "DD-PBE0": 12.5, "r²SCAN": 11.2, "PBEsol": 12.6}, "axial_b_MHz": {"HSE06": -0.28, "DD-PBE0": -0.29, "r²SCAN": -0.33, "PBEsol": -0.34}, "principal_values_in_HSE06_MHz": [12.6, 12.5, 11.7], "axis_of_b_in_HSE06": "0.00 -0.38 0.93"}, {"nucleus": "¹⁷O", "count": 2, "place_Å": "1.96 -2.02 -0.48", "from_the_nearest_atom_with_the_most_spin_Å": 2.2, "neighbours": "1 Y at 2.20 Å and 3 La at 2.34 to 2.43 Å", "spin_on_each_atom": {"HSE06": 0.072, "DD-PBE0": 0.072, "r²SCAN": 0.068, "PBEsol": 0.062}, "spin_in_its_sphere_in_HSE06": {"p": 0.017}, "isotropic_a_MHz": {"HSE06": -3.52, "DD-PBE0": -3.37, "r²SCAN": -5.61, "PBEsol": -0.94}, "core's_part_of_a_in_HSE06_MHz": 3.12, "axial_b_MHz": {"HSE06": -4.29, "DD-PBE0": -4.32, "r²SCAN": -4.41, "PBEsol": -3.42}, "principal_values_in_HSE06_MHz": [-12.1, 0.84, 0.71], "axis_of_b_in_HSE06": "0.83 0.47 -0.30", "quadrupole_coupling_eQVzz/h_MHz": {"HSE06": 0.79, "DD-PBE0": 0.79, "r²SCAN": 0.72, "PBEsol": 0.65}, "η_in_HSE06": 0.38}], "agreement_between_methods": {"about": "Each is against HSE06. The overlap is 1 − Σ|s − s′|/Σ(|s| + |s′|) over all atoms, and is 1 where their spins are the same. The counts and the mean are over the shells above that have a principal value of 5 MHz or more in HSE06, and the mean is of the changes' sizes, in the principal value whose axis lies nearest to that of HSE06's largest. DD-PBE0 has nearly HSE06's share of exact exchange in this host, so their agreement is little test.", "DD-PBE0": {"overlap_of_the_atoms'_spins": 1.0, "shells_with_the_same_sign_of_a": "8 of 8", "same_strongest_shell": true, "mean_change_in_the_largest_principal_value_percent": 1}, "r²SCAN": {"overlap_of_the_atoms'_spins": 0.97, "shells_with_the_same_sign_of_a": "8 of 8", "same_strongest_shell": true, "mean_change_in_the_largest_principal_value_percent": 13}, "PBEsol": {"overlap_of_the_atoms'_spins": 0.93, "shells_with_the_same_sign_of_a": "8 of 8", "same_strongest_shell": true, "mean_change_in_the_largest_principal_value_percent": 15}}, "host_crystal": {"space_group": "P-3m1", "primitive_cell_Å": ["3.9352 0.0000 0.0000", "-1.9676 3.4080 0.0000", "0.0000 0.0000 6.1270"], "supercell_matrix": [[2, 4, 0], [2, -2, 0], [-1, -2, -2]], "nearest_image_Å": 13.6}, "run_times": ["a rough start in PBEsol or PBEsol+U, an HSE06 relaxation, and the couplings in HSE06 and then in the three other methods, in VASP (120 atoms): 10,091 s on 16 vCPUs (AMD EPYC)."]}